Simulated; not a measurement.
{"formula": "Sr4GaAs4", "space_group": "P4_2/nmc", "property": "plasma frequency and Fermi velocity", "method": {"name": "r²SCAN+rVV10", "program": "The DFT code and BoltzTraP2 26.3.1", "known_error": "In our tests on 28 metals, its plasma frequencies missed the measured ones by 13% in the median and were mostly too high, most of all in the magnets Fe and FeSn, at 1.7 and 2.6 times the measured."}, "notes": ["BoltzTraP2 interpolated the bands from 120 irreducible k-points. The sums over the Fermi surface are at 300 K, without spin–orbit coupling. The plasma frequency is Drude's, unscreened. All electrons are taken to have one mean free path λ, which isn't calculated. Correlations that make electrons heavier are left out."], "structure": {"origin_choice": 2, "cell": {"a": 8.95, "c": 6.505}, "sites": [["Sr", "8g", 0.25, 0.0166, 0.5572], ["Ga", "2a", 0.75, 0.25, 0.75], ["As", "8g", 0.25, 0.5165, 0.0423]], "relaxed_in": "r²SCAN+rVV10", "starting_structure": "a calculated one from the Alexandria database"}, "values": {"plasma_frequency_eV": 1.79, "rms_fermi_velocity_1e5_m_per_s": 2.6, "resistivity_times_mean_free_path_1e-16_ohm_m2": 42.7, "lowest_plasma_frequency_eV": 1.71, "highest_plasma_frequency_eV": 1.82, "resistivity_times_mean_free_path_along_best_axis_1e-16_ohm_m2": 40.7, "resistivity_times_mean_free_path_along_worst_axis_1e-16_ohm_m2": 47.2}, "ground_state": {"method": "r²SCAN+rVV10", "program": "dft", "energy_above_hull_meV_per_atom": 56, "magnetic_order": "none"}, "notes_on_the_results": {"notes": ["The plasma frequency is 1.82 eV in the ab plane and 1.71 along c, with a root mean square of 1.79. On their own k-mesh, these sums have 0.53 states per eV and atom at the Fermi level.", "The resistivity times λ is 40.7 × 10⁻¹⁶ Ω m² in the ab plane and 47.2 along c, with a harmonic mean of 42.7."]}, "run_times": {"this_property": ["r²SCAN+rVV10 single point with band energies, 5 runs (18 atoms, 96 k-points): from 18 s (bands at 26 k-points) to 1.7 min (bands at 320 k-points) on 16 vCPUs (Intel Xeon), summing to 4.5 min.", "BoltzTraP2, band interpolation and Boltzmann transport, 3 runs (18 atoms, 8 bands): from 3 s (26 irreducible k-points) to 3 s (120 irreducible k-points) on 4 vCPUs (AMD EPYC), summing to 9 s.", "Together these used 73 vCPU-minutes."]}}